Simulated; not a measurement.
{"reaction": "Ga(OtBu)3 + H2O → Ga(OH)(OtBu)2 + tBuOH", "what": "Exchange of OtBu in tris(tert-butoxo)gallium with H2O, in the gas", "ligands": {"OtBu": "tert-butoxo", "OH": "hydroxo"}, "about": "Each species is calculated as one uncharged molecule in vacuum, in its lowest form found, whatever its form in a real solid, liquid or vapour. Molecules are chosen to fill series, and some have never been made.", "series": ["Exchange of OtBu in M(OtBu)3 with H2O, in the gas", "Exchange of X in GaX3 with H2O, in the gas", "Exchange of OtBu in Ga(OtBu)3 with a co-reactant, in the gas"], "method": {"program": "The DFT code, in Gaussian basis sets, with all electrons and scalar relativity (X2C).", "structures": "Shapes, conformers and spins were searched with the learned potential OrbMol-v2. The lowest few of each spin were then relaxed in PBE0-D3(BJ), which also gave the harmonic vibrations. That used x2c-TZVPPall on C and H, and the energies' basis on other atoms.", "energies": "Single points on those structures, each with a search for lower electronic states, in x2c-TZVPPall (quadruple zeta from K on) with added diffuse functions, and with no counterpoise correction. Open shells are unrestricted, and so is a singlet where that lowers it. Each species has the spin that is lowest in ωB97M-V, which is the main method. ωB97M(2) is a double hybrid.", "CCSD(T)": "On restricted Hartree–Fock orbitals, in x2c-TZVPPall, plus MP2's change on going to x2c-QZVPPall with added diffuse functions. Hf to Hg instead have cc-pwCVTZ-PP and cc-pwCVQZ-PP, with core potentials. The valence is correlated, with any shells just under it, and the rest is frozen. It isn't extrapolated to a complete basis.", "thermal_terms": "An ideal gas at 1 bar, of rigid rotors with PBE0-D3(BJ)'s unscaled harmonic vibrations. The entropy of modes under about 100 cm⁻¹ is damped by Grimme's formula. Only one conformer counts, so entropies and free energies of floppy molecules are rough. All the methods share these terms, and the spin–orbit shift.", "charges_and_bond_orders": "Intrinsic charges and spin populations come from the DFT code's own form of intrinsic atomic orbitals, and bond orders are Wiberg–Mayer indices in similar orbitals.", "spin_orbit_coupling": "Only degenerate radicals' first-order lowering is counted, from their PBE0 orbitals, or for a free atom from the DFT code's built-in PBE atom."}, "check_against_measurements": "This reaction counts as unchecked, as the check had too few cases like it. On 30 measured exchange enthalpies (nearly all the mean, per ligand, of replacing all of a centre's halides, methyls or hydrides with HF or water), ωB97M-V is off by a mean of 5 kJ/mol (11%), and passes the marks that were set beforehand.", "check_of_the_search": "Of 139 random reactions that were searched again, with 2.5 times the effort and other random starts, 0 of 263 species and 2 of 32 saddles came out over 4 kJ/mol lower. The largest fall in a barrier was 41 kJ/mol (13%). The reaction enthalpies moved by a mean of 0.1 kJ/mol (0.04%). That leaves out 1 whose repeat hadn't ended.", "products_less_reactants": {"enthalpy_at_298_K_kJ_per_mol": {"ωB97M-V": 6.2, "PBE0-D3(BJ)": 4.6, "r²SCAN-D4": 4.7, "ωB97M(2)": 6.9, "CCSD(T)": 8.4}, "agreement": "The 5 values agree on its sign. They span 4 kJ/mol, or 63% of ωB97M-V's.", "its_parts_kJ_per_mol": {"ωB97M-V electronic energy": 5.1, "spin–orbit shift": 0.0, "PBE0-D3(BJ) zero-point energy": 5.3, "heating to 298 K": -4.3}, "PBE0-D3(BJ)_entropy_at_298_K_J_per_mol_K": 46, "ωB97M-V_Gibbs_energy_at_1_bar_kJ_per_mol": {"298 K": -8, "500 K": -19, "700 K": -31}, "D3(BJ)_dispersion's_part_of_PBE0's_value_kJ_per_mol": 11.3}, "barrier": {"path": "One step, in the reactant's spin, in which one molecule of the co-reactant binds to the centre, and passes a hydrogen to the leaving ligand's donor atom. No other mechanism was searched, and one may be faster. Any complex of the two reactants isn't calculated here. Where a Lewis acid meets a base such as NH3 or H2O, the barrier from their complex can be higher by 100 kJ/mol or more.", "search": "It's the lowest found in 48 tries with the learned potential OrbMol-v2, refined in PBE0-D3(BJ). Only the potential's own saddle, which lies close by, was followed downhill to both sides.", "check_against_measurements": "This kind of step is unchecked, as the check had no such case. A check on 9 measured activation energies (of β-hydride elimination from alkyls of B, Al and Ga, and of the decay of SiH4, Si2H6 and GeH4) missed its marks, as only 5 gave a saddle in PBE0. With ωB97M-V added for such saddles, 9 of the same cases give one, and ωB97M-V is off by a mean of 10 kJ/mol (6.3%), and most on Si2H6, whose saddle lies under its products. Its changes between like molecules are 83% off, and too few are clear for a verdict.", "notes": ["The saddle lies below the separate reactants, which first bind to each other.", "In enthalpy the saddle lies below the separate products, so parting those takes more than this barrier."], "from_the_separate_reactants_to_the_saddle_without_tunnelling": {"enthalpy_at_298_K_kJ_per_mol": {"ωB97M-V": -35.6, "PBE0-D3(BJ)": -39.2, "r²SCAN-D4": -45.4, "ωB97M(2)": -31.0}, "agreement": "The 4 values agree on its sign. They span 14 kJ/mol, or 40% of ωB97M-V's.", "its_parts_kJ_per_mol": {"ωB97M-V electronic energy": -30.2, "spin–orbit shift": 0.0, "PBE0-D3(BJ) zero-point energy": 0.5, "heating to 298 K": -5.8}, "PBE0-D3(BJ)_entropy_at_298_K_J_per_mol_K": -150, "ωB97M-V_Gibbs_energy_at_1_bar_kJ_per_mol": {"298 K": 9, "500 K": 40, "700 K": 70}, "D3(BJ)_dispersion's_part_of_PBE0's_value_kJ_per_mol": -13.1}, "saddle_in_PBE0-D3(BJ)": {"imaginary_wavenumber_cm⁻¹": 1022, "breaking": [{"bond": "O–H", "length_Å": 1.213, "order": 0.41}, {"bond": "Ga–O", "length_Å": 1.933, "order": 0.5}], "forming": [{"bond": "O–H", "length_Å": 1.229, "order": 0.4}, {"bond": "Ga–O", "length_Å": 1.964, "order": 0.46}], "moving_hydrogen's_intrinsic_charge_e": 0.38, "centre's_intrinsic_charge_e": 1.18, "atoms_Å": "Ga 0.000 0.000 0.000; C 0.712 2.301 -2.200; C 1.005 0.839 -2.513; C -0.148 0.226 -3.299; C 2.303 0.715 -3.296; O 1.209 0.115 -1.306; H 1.526 2.728 -1.612; H -0.219 2.392 -1.634; H 0.606 2.886 -3.116; H 0.059 -0.824 -3.513; H -0.295 0.745 -4.249; H -1.077 0.295 -2.728; H 2.238 1.242 -4.249; H 3.130 1.136 -2.721; H 2.522 -0.336 -3.494; C -2.422 0.575 2.083; C -2.749 0.492 0.598; C -3.753 1.570 0.220; C -3.299 -0.886 0.255; O -1.594 0.752 -0.189; H -3.325 0.458 2.686; H -1.971 1.540 2.318; H -1.723 -0.213 2.373; H -3.349 2.557 0.451; H -4.691 1.441 0.763; H -3.961 1.528 -0.851; H -4.230 -1.084 0.791; H -2.579 -1.660 0.528; H -3.496 -0.954 -0.817; C 0.364 -3.980 1.497; C 0.659 -2.927 0.443; C -0.023 -3.268 -0.870; C 2.158 -2.761 0.242; O 0.100 -1.696 0.923; H 0.760 -4.951 1.194; H 0.821 -3.705 2.450; H -0.712 -4.074 1.647; H -1.104 -3.334 -0.733; H 0.335 -4.226 -1.251; H 0.191 -2.503 -1.619; H 2.600 -3.689 -0.123; H 2.361 -1.971 -0.483; H 2.646 -2.510 1.188; O 0.956 0.283 1.693; H 0.756 -0.910 1.602; H 1.877 0.512 1.551"}}, "rates": {"method": "Transition-state theory for this one path, with no tunnelling or recrossing, for a free precursor molecule in 100 Pa of the co-reactant. It's capped where the step or its reverse would outrun the collisions of hard spheres 5 Å across. Where the two bind by over about 90 kJ/mol, most of the precursor can be held as their complex, and reacts more slowly than this. It's the forward rate alone, in the high-pressure limit, so a small molecule at a reactor's pressure can be far slower, and a surface far faster. The rates aren't checked against measurements, and an error of 10 kJ/mol changes one 8-fold at 300 °C. The methods share their entropies, whose error can be tenfold too, and isn't in the spread.", "200 °C": {"log10_of_the_rate_per_s": {"ωB97M-V": 6.0, "PBE0-D3(BJ)": 6.5, "r²SCAN-D4": 7.0, "ωB97M(2)": 5.5}, "spread_across_methods_in_powers_of_ten": 1.4, "at the cap that the reactants' meeting sets": ["r²SCAN-D4"], "in_ωB97M-V": {"set_by": "the saddle", "ΔH_kJ_per_mol": -36, "log10_of_the_prefactor_of_exp(−ΔH/RT)_per_s": 2.1}}, "300 °C": {"log10_of_the_rate_per_s": {"ωB97M-V": 5.4, "PBE0-D3(BJ)": 5.8, "r²SCAN-D4": 6.3, "ωB97M(2)": 5.0}, "spread_across_methods_in_powers_of_ten": 1.3, "in_ωB97M-V": {"set_by": "the saddle", "ΔH_kJ_per_mol": -35, "log10_of_the_prefactor_of_exp(−ΔH/RT)_per_s": 2.2}}, "400 °C": {"log10_of_the_rate_per_s": {"ωB97M-V": 5.0, "PBE0-D3(BJ)": 5.3, "r²SCAN-D4": 5.8, "ωB97M(2)": 4.7}, "spread_across_methods_in_powers_of_ten": 1.1, "in_ωB97M-V": {"set_by": "the saddle", "ΔH_kJ_per_mol": -35, "log10_of_the_prefactor_of_exp(−ΔH/RT)_per_s": 2.3}}}, "species": [{"species": "Ga(OtBu)3", "name": "tris(tert-butoxo)gallium", "formula": "C12H27GaO3", "spin": "singlet", "starts_relaxed": {"by the learned potential": 48, "by DFT, until clearly higher": 1}, "in_PBE0-D3(BJ)": {"bonds_to_the_centre": [{"ligand": "OtBu", "count": 3, "distances_Å": {"Ga–O": 1.768}, "bond_order": 0.86, "relaxed_force_constant_N_per_m": 371, "ligand's_intrinsic_charge_e": -0.39}], "angles_degrees": {"O–Ga–O": [120]}, "centre's_charge_e": {"intrinsic": 1.17, "Bader": 1.86}, "dipole_moment_D": 0.02, "highest_filled_level_eV": -7.66, "orbital_gap_eV": 7.11, "zero_point_energy_kJ_per_mol": 991.3, "entropy_at_298_K_J_per_mol_K": 621, "strongest_harmonic_infrared_bands_[cm⁻¹,km/mol]": [[994, 539], [1217, 428], [1390, 130], [3124, 116], [3135, 246]], "atoms_Å": "Ga 0.000 0.000 0.000; C 1.385 2.645 -1.368; C 1.272 1.339 -2.142; C 0.012 1.332 -2.997; C 2.503 1.123 -3.006; O 1.245 0.238 -1.232; H 2.273 2.629 -0.734; H 0.503 2.796 -0.740; H 1.464 3.497 -2.047; H -0.079 0.380 -3.522; H 0.039 2.132 -3.739; H -0.874 1.480 -2.374; H 2.609 1.924 -3.741; H 3.400 1.101 -2.385; H 2.429 0.172 -3.536; C -1.796 1.069 2.535; C -2.369 1.060 1.125; C -3.250 2.279 0.900; C -3.155 -0.219 0.875; O -1.312 1.173 0.171; H -2.593 1.041 3.281; H -1.208 1.974 2.695; H -1.156 0.197 2.693; H -2.673 3.193 1.053; H -4.095 2.281 1.591; H -3.634 2.282 -0.121; H -4.005 -0.296 1.556; H -2.520 -1.095 1.028; H -3.534 -0.231 -0.149; C 0.732 -3.416 2.089; C 1.083 -2.414 1.000; C 1.063 -3.084 -0.367; C 2.444 -1.789 1.269; O 0.068 -1.412 1.063; H 1.460 -4.229 2.118; H 0.720 -2.924 3.063; H -0.257 -3.840 1.906; H 0.073 -3.501 -0.565; H 1.793 -3.894 -0.416; H 1.307 -2.361 -1.150; H 3.228 -2.549 1.283; H 2.692 -1.063 0.491; H 2.439 -1.284 2.237"}}, {"species": "H2O", "name": "water", "formula": "H2O", "smiles": "O", "spin": "singlet"}, {"species": "Ga(OH)(OtBu)2", "name": "bis(tert-butoxo)(hydroxo)gallium", "formula": "C8H19GaO3", "spin": "singlet", "starts_relaxed": {"by the learned potential": 40, "by DFT, until clearly higher": 1}, "in_PBE0-D3(BJ)": {"bonds_to_the_centre": [{"ligand": "OH", "count": 1, "distances_Å": {"Ga–O": 1.774}, "bond_order": 0.86, "relaxed_force_constant_N_per_m": 377, "ligand's_intrinsic_charge_e": -0.43}, {"ligand": "OtBu", "count": 2, "distances_Å": {"Ga–O": 1.764}, "bond_order": 0.87, "relaxed_force_constant_N_per_m": 382, "ligand's_intrinsic_charge_e": -0.4}], "angles_degrees": {"O–Ga–O": [117, 122]}, "centre's_charge_e": {"intrinsic": 1.22, "Bader": 1.87}, "dipole_moment_D": 0.54, "highest_filled_level_eV": -7.73, "orbital_gap_eV": 6.94, "zero_point_energy_kJ_per_mol": 697.0, "entropy_at_298_K_J_per_mol_K": 532, "strongest_harmonic_infrared_bands_[cm⁻¹,km/mol]": [[705, 99], [872, 141], [995, 322], [1216, 212], [3135, 158]], "atoms_Å": "Ga 0.000 0.000 0.000; O 0.243 -1.650 -0.604; H -0.378 -1.875 -1.299; C -2.047 2.319 1.077; C -1.630 2.272 -0.386; C -0.437 3.185 -0.630; C -2.793 2.663 -1.284; O -1.296 0.932 -0.751; H -1.213 2.031 1.723; H -2.881 1.637 1.252; H -2.360 3.325 1.363; H -0.687 4.225 -0.411; H -0.123 3.120 -1.674; H 0.402 2.899 0.010; H -2.496 2.600 -2.332; H -3.119 3.683 -1.075; H -3.635 1.988 -1.124; C 3.124 -0.419 0.901; C 2.065 -0.040 1.927; C 1.512 -1.281 2.611; C 2.639 0.923 2.953; O 1.005 0.673 1.286; H 3.972 -0.914 1.380; H 2.712 -1.107 0.158; H 3.491 0.474 0.392; H 0.730 -1.002 3.319; H 2.296 -1.810 3.156; H 1.093 -1.973 1.875; H 1.868 1.215 3.668; H 3.007 1.824 2.460; H 3.464 0.463 3.500"}}, {"species": "tBuOH", "name": "tert-butanol", "formula": "C4H10O", "smiles": "CC(C)(C)O", "spin": "singlet"}], "run_times": ["search over shapes, conformers and spins, with the learned potential OrbMol-v2, 4 runs (3 to 43 atoms): 13 to 667 s each on 4 vCPUs (AMD EPYC).", "PBE0-D3(BJ) relaxations and vibrations, in the DFT code, 2 runs (31 to 43 atoms): 252 to 432 s each on 16 vCPUs (AMD EPYC).", "single points in four functionals, with PBE0's charges and bond orders, in the DFT code, 3 runs (31 to 46 atoms): 233 to 408 s each on 16 vCPUs (AMD EPYC).", "PBE0-D3(BJ) relaxations and vibrations, in the DFT code, 2 runs (3 to 15 atoms): 7 to 30 s each on 4 vCPUs (AMD EPYC).", "single points in four functionals, with PBE0's charges and bond orders, in the DFT code, 2 runs (3 to 15 atoms): 13 to 38 s each on 4 vCPUs (AMD EPYC).", "CCSD(T) in a triple-zeta basis, and MP2 in a quadruple-zeta one, in the DFT code, 2 runs (31 to 43 atoms): 42 to 164 s each on one H200.", "CCSD(T) in a triple-zeta basis, and MP2 in a quadruple-zeta one, in the DFT code (3 atoms): 3 s on 4 vCPUs (AMD EPYC).", "CCSD(T) in a triple-zeta basis, and MP2 in a quadruple-zeta one, in the DFT code (15 atoms): 28 s on 16 vCPUs (AMD EPYC).", "search for the saddle point, with the learned potential OrbMol-v2 (46 atoms): 1,697 s on 4 vCPUs (AMD EPYC).", "PBE0-D3(BJ) saddle search and vibrations, in the DFT code (46 atoms): 486 s on 16 vCPUs (AMD EPYC)."]}